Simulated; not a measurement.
{"formula": "LiF", "space_group": "Fm-3m", "property": "the optical frequencies, with the atoms that move in each", "method": {"name": "lattice dynamics at Γ, starting from the crystal as relaxed in RPBE", "program": "our DFT code", "run_in": "RPBE", "as_run": ["Our DFT code calculated the vibrations at Γ by perturbation theory in RPBE, for the relaxed crystal."], "in_general": "The harmonic frequencies at the zone centre of the primitive cell are calculated in the ground state's own method and magnetic order, for a metal or an insulator. They leave out the longitudinal shift, anharmonicity and the rest of the zone, so they can't show that a crystal is stable. Against 15 or more crystals' measurements, r²SCAN's and HSE06's highest frequency was typically 2 or 3% off, more if soft. Our DFT code gives the force constants, or VASP the forces on displaced atoms, from which our own scripts take them. The scripts impose the crystal's symmetry and the acoustic sum rule, and find the modes."}, "notes": ["Our DFT code calculated the vibrations at Γ by perturbation theory in RPBE, for the relaxed crystal."], "values": {"lowest_optical_vibration_at_Γ_in_cm⁻¹": 228, "highest_vibration_at_Γ_without_the_longitudinal_shift_in_cm⁻¹": 228}, "structure": {"cell": {"a": 4.158}, "sites": [["Li", "4a", 0, 0, 0], ["F", "4b", 0.5, 0.5, 0.5]], "relaxed_in": "RPBE", "starting_structure": "a measured one from the Crystallography Open Database"}, "notes_on_the_results": {"notes": ["Optical vibrations at Γ in cm⁻¹: 228 (×3). Its kinetic energy is 73% Li and 27% F. In a polar crystal these are the transverse frequencies.", "Each element's frequency in cm⁻¹, if one of its atoms moved in every primitive cell, all in step, with the other atoms held, as a root mean square over sites and directions: Li 195 and F 118. That leaves out the forces between an atom and its own copies, the nearest 2.9 Å away, so an atom that moved alone could be far faster. The root mean square of all the frequencies at Γ, with the three acoustic ones as zero, is 161 cm⁻¹."]}, "run_times": {"this_calculation": ["Our DFT code, RPBE DFPT Γ-point phonons with their ground state (2 atoms, 8×8×8 k-mesh): 2 s on 4 vCPUs (Intel Xeon)."]}}